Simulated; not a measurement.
{"material": "perovskite CaTiO₃ with 4 La for Ca and 4 Sc for Ti in 8 formula units, with its cations in a quasi-random order, stress-free", "wanted": "its permittivity, soft modes and gap, as a capacitor's dielectric", "series": ["perovskite ATiO₃ with 4 La for A and 4 Sc for Ti in 8 formula units, with its cations in a quasi-random order, stress-free: A changes", "perovskite CaTiO₃ with 4 La for Ca and 4 M for Ti in 8 formula units, with its cations in a quasi-random order, stress-free: M changes", "perovskite CaTiO₃ with 4 La for Ca in 8 formula units, made neutral, with its cations in a quasi-random order, stress-free: what makes it neutral changes", "perovskite CaTiO₃ with n times 1 La for Ca and 1 Sc for Ti, with its cations in a quasi-random order, stress-free: the share changes", "perovskite CaTiO₃ with 4 M for Ca and 4 Sc for Ti in 8 formula units, with its cations in a quasi-random order, stress-free: M changes"], "method": "Plane-wave PAW DFT in VASP 6.6.1 (a patched build, r10), at 0 K and without spin, in a neutral periodic cell, Ca₄La₄Ti₄Sc₄O₂₄. It has a cutoff of 600 eV, mostly the GW potentials, a correction for Pulay stress, and 8 k-points, moved a quarter of a step off Γ. Its cations' order is the one in that cell whose pair correlations are nearest to a random alloy's. The learned potential PET-MAD searched for distortions from 34 shaken starts, and PBEsol relaxed its lowest 3 minima and went on from the lowest. As the cell repeats, its added La and Sc atoms form an endless network of sites under 4 Å apart. Each functional relaxed the atoms and the lattice itself, and went on downhill wherever a vibration at Γ was unstable, alone or with a strain, whose stiffness was taken from the learned potential. So only distortions with this cell's period were tried. Force constants are by central differences: along all 117 directions in PBEsol, and along the soft and polar ones (21 in r²SCAN+rVV10 and 25 in the LDA) in the others, with PBEsol's between the rest. Optical permittivities and Born charges are by perturbation theory, which VASP doesn't have for meta-GGAs. So each permittivity that is labelled r²SCAN+rVV10 has that functional's structure and forces, but PBEsol's optical part and Born charges on that structure. For fields of 1 MV/cm, the atoms are relaxed at fixed strain under the field's forces on their zero-field Born charges, with the symmetry that the field leaves. Gaps are on a finer mesh through Γ. A hybrid's is for the r²SCAN+rVV10 structure, as PBEsol's gap there plus the hybrid's change from it on a coarse mesh. The dielectric-dependent hybrid is PBE0 with its share of exact exchange set to 1 over PBEsol's mean optical permittivity there.", "definitions": "Permittivities are relative and at fixed strain, for one domain with classical ions at 0 K, and have no part from moving walls, hopping defects or carriers. a, b and c are the conventional axes of the ideal perovskite structure, as this cell deforms them. Where it shears them, values along a, b and c are along the three perpendicular directions that lie nearest to them. A mean is a third of the trace. A numerical range is for every force constant being 0.1 eV/Å² stiffer or softer, and a permittivity is given as over a value where a direction that carries a dipole is too flat to resolve. The permittivity between two fields is the change in electric displacement over the change in field, each applied to the relaxed cell. An axis's soft mode is the lowest transverse vibration that gives at least a tenth of the ions' permittivity along it, or else the one that gives most. Where several give about a tenth, a slight change in the forces can change which that is. A negative frequency is an imaginary one. A polar distortion is one that allows a polarisation which the ions on their ideal sites wouldn't, and may be only a dopant's off-centring. Shifts are from the nearest ideal sites, less the anions' mean shift. Their polarisation has no part from the electrons, and includes that of the atoms that move around a dopant or vacancy, which isn't ferroelectricity. Space groups hold within 0.012 Å, and coordinations are Hoppe's effective ones. A cell's framework is the bonds of the cations on Ti's sites, up to 1.3 times each one's mean length. The cell counts as its phase while it keeps most of the ideal framework's bonds, gains few others, and keeps roughly its shape, so it may be tilted, distorted, or rebuilt around a dopant.", "known_errors": ["Against measurements, where the first method is judged by marks that were set beforehand. In these checks alone, a cell with any polar distortion counts as having a 1/ε of 0, since none of the measured crystals is ferroelectric.", "1/ε of titanates and KTaO₃ at room temperature, in r²SCAN+rVV10, PBEsol and the LDA: 5 values are off by a mean 46%, 61% and 32%, or with signs −43%, −61% and −12% (mark 20%). That misses. Scored again afterwards, with each polar cell's own permittivity: 5 values are off by a mean 36%, 42% and 32%, or with signs −33%, −41% and −12%.", "1/ε of rutile, titanates and BaZrO₃ under 50 K, in r²SCAN+rVV10, PBEsol and the LDA: 6 values are off by a mean 32%, 49% and 31%, or with signs −27%, −49% and −2.7% (mark 20%). That misses.", "1/ε between undoped oxides or their axes, in r²SCAN+rVV10, PBEsol and the LDA: 20 changes are off by 23%, 24% and 26% of their mean size (mark 50%); the sign is right in 20, 20 and 20 of 20 (mark 80%). That passes. Scored again afterwards, with each polar cell's own permittivity: 20 changes are off by 24%, 26% and 26% of their mean size; the sign is right in 20, 19 and 20 of 20.", "1/ε with doping or alloying, in rutile, perovskites and MgO, where Al in rutile has only a sign, in r²SCAN+rVV10, PBEsol and the LDA: 7 changes are off by 132%, 122% and 136% of their mean size (mark 50%); the sign is right in 8, 5 and 7 of 10 (mark 80%). That misses. Scored again afterwards, with each polar cell's own permittivity: 7 changes are off by 62%, 72% and 63% of their mean size; the sign is right in 8, 6 and 7 of 10.", "Whether a crystal, alloy or strained film is ferroelectric when cold, in r²SCAN+rVV10, PBEsol and the LDA: it's right in 17, 15 and 17 of 19 (mark 80%). That passes.", "SrTiO₃'s permittivity between ±1 MV/cm at room temperature, from a fit that is probably extrapolated, and which of two directions in rutile a field lowers more, in r²SCAN+rVV10, PBEsol and the LDA: 1 value is off by 39%, 54% and 17%, or with signs 39%, 54% and 17% (mark 30%); the sign is right in 1, 1 and 1 of 1 (mark 100%). That misses.", "Undoped oxides' soft modes at room temperature, in r²SCAN+rVV10, PBEsol and the LDA: 11 values are off by a mean 17%, 27% and 15%, or with signs −14%, −27% and −9% (mark 15%). That misses.", "Undoped oxides' lattice constants at room temperature, in r²SCAN+rVV10, PBEsol and the LDA: 12 values are off by a mean 0.2%, 0.3% and 1.2%, or with signs −0.2%, −0.3% and −1.2% (mark 0.5%). That passes.", "Undoped oxides' optical permittivity, which for the first method is PBEsol's on its structure, in r²SCAN+rVV10, PBEsol and the LDA: 7 values are off by a mean 15%, 16% and 15%, or with signs 15%, 16% and 15% (mark 10%). That misses.", "Undoped oxides' gaps, mostly optical ones, in HSE06, the dielectric-dependent hybrid, r²SCAN+rVV10, PBEsol and the LDA: 18 values are off by a mean 8%, 6%, 29%, 42% and 40%, or with signs −2.6%, 3.0%, −29%, −42% and −40% (mark 10%); 11 changes are off by 38%, 20%, 38%, 48% and 43% of their mean size (mark 50%); the sign is right in 10, 11, 10, 9 and 10 of 11 (mark 80%). That passes.", "Undoped CaTiO₃'s permittivity in r²SCAN+rVV10 is about 290 to 590 along its axes, against a measured 170 at room temperature (quoted by Železný and others).", "A ferroelectric cell's permittivity is that of one frozen domain. So a dopant or strain that makes it more polar can lower it here, and yet raise it at room temperature, by bringing the Curie point nearer. No such permittivity has a check against measurements.", "A finer k-mesh moved a soft mode's force constant by up to 0.1 eV/Å² in rutile, anatase and SrTiO₃, which is about 3% of a permittivity of 100, and 30% of one of 1,000. Equivalent axes can differ by as much. Four cases were repeated whole on finer meshes, which moved their gaps by under 1%.", "In the first 63 repeats in Quantum ESPRESSO, with other potentials, PBEsol's 1/ε differed by a median 3%. Soft crystals differed more: KTaO₃'s permittivity was about 330 here and 2,500 there, and BaO's 109 and 75.", "A doped cell is one arrangement, and not an average over them. So the arrangement, and the cell's shape, can decide the sign of a change, and of a trend with the share.", "The learned potential slightly favours polar forms. Of the first 135 cells that were searched again from another seed, two ended lower, by 1 and 4 meV per formula unit. "], "doubts": ["Some of these results are doubtful; see the notes after them."], "static_permittivity_along_a_b_c": {"r²SCAN+rVV10": [158, 43.8, 66.9], "PBEsol": [66.9, 43.7, 60.0], "LDA": [128, 51.1, 150]}, "mean_static_permittivity": {"r²SCAN+rVV10": 89.7, "PBEsol": 56.9, "LDA": 110}, "principal_static_permittivities": {"r²SCAN+rVV10": [43.7, 66.9, 158], "PBEsol": [43.4, 59.6, 67.6], "LDA": [50.5, 119, 160]}, "optical_permittivity_along_a_b_c": {"PBEsol on the r²SCAN+rVV10 structure": [5.46, 5.42, 5.4], "PBEsol": [5.44, 5.4, 5.37], "LDA": [5.52, 5.49, 5.46]}, "along a (the most polarisable axis in PBEsol)": {"static_permittivity's_numerical_range": {"r²SCAN+rVV10": [134, 195], "PBEsol": [63.8, 70.6], "LDA": [113, 150]}, "permittivity_between_fields_of_±1_MV_per_cm": {"r²SCAN+rVV10": 84.4, "PBEsol": 90.0, "LDA": 76.2}, "polarisation_gained_in_each_field_uC_per_cm2": {"r²SCAN+rVV10": [9.37, 5.39], "PBEsol": [11.32, 4.43], "LDA": [7.6, 5.72]}, "energy_stored_in_each_field_J_per_cm3": {"r²SCAN+rVV10": [2.35, 2.26], "PBEsol": [3.21, 2.06], "LDA": [2.82, 2.41]}}, "soft_mode_along_a_b_c_per_cm": {"r²SCAN+rVV10": [59, 163, 139], "PBEsol": [101, 162, 133], "LDA": [59, 157, 59]}, "its_share_of_the_ions'_permittivity": {"r²SCAN+rVV10": [0.81, 0.14, 0.15], "PBEsol": [0.28, 0.14, 0.14], "LDA": [0.22, 0.1, 0.61]}, "the_cell's_lowest_and_highest_optical_vibration_per_cm": {"PBEsol": [72, 747]}, "gap_eV": {"r²SCAN+rVV10": 2.9, "PBEsol": 2.55, "LDA": 2.42, "HSE06": 4.09, "dielectric-dependent hybrid": 4.21}, "dielectric-dependent_hybrid's_share_of_exact_exchange": 0.184, "space_group": {"r²SCAN+rVV10": "P1, with a polar distortion", "PBEsol": "P1, with a polar distortion", "LDA": "P1, with a polar distortion"}, "a_b_c_A": {"r²SCAN+rVV10": [3.938, 3.938, 3.93], "PBEsol": [3.929, 3.93, 3.919], "LDA": [3.893, 3.891, 3.88]}, "angles_deg": {"r²SCAN+rVV10": [90.0, 90.0, 90.9], "PBEsol": [90.0, 90.1, 91.1], "LDA": [90.0, 90.0, 91.0]}, "volume_per_formula_unit_A3": {"r²SCAN+rVV10": 60.93, "PBEsol": 60.51, "LDA": 58.77}, "mean_polar_shift_of_Ti_along_a_b_c_A": {"r²SCAN+rVV10": [-0.044, 0.017, -0.031], "PBEsol": [-0.055, 0.024, -0.037], "LDA": [-0.036, 0.008, -0.015]}, "polarisation_of_the_ions'_shifts_by_formal_charges_uC_per_cm2": {"r²SCAN+rVV10": 4.9, "PBEsol": 6.2, "LDA": 3.7}, "mean_angle_at_the_anions_that_join_octahedra_deg": {"r²SCAN+rVV10": 152.3, "PBEsol": 151.5, "LDA": 151.7}, "what_explains_them_in_r²SCAN+rVV10": {"by_element": {"Ca": {"mean_bond_A": 2.493, "shortest_bond_A": 2.289, "coordination": 6.9, "largest_shift_A": 0.27, "mean_PBEsol_born_charge_along_a_b_c_e": [2.55, 2.55, 2.49]}, "La": {"mean_bond_A": 2.526, "shortest_bond_A": 2.297, "coordination": 7.4, "largest_shift_A": 0.25, "mean_PBEsol_born_charge_along_a_b_c_e": [4.18, 4.27, 4.01]}, "Ti": {"mean_bond_A": 1.958, "shortest_bond_A": 1.885, "coordination": 5.7, "largest_shift_A": 0.13, "mean_PBEsol_born_charge_along_a_b_c_e": [5.99, 5.89, 6.07]}, "Sc": {"mean_bond_A": 2.077, "shortest_bond_A": 2.008, "coordination": 5.9, "largest_shift_A": 0.08, "mean_PBEsol_born_charge_along_a_b_c_e": [4.49, 4.33, 4.31]}, "O": {"largest_shift_A": 0.65, "mean_PBEsol_born_charge_along_a_b_c_e": [-2.87, -2.84, -2.81]}}, "framework's_bonds": {"ideal": 48, "lost": 0, "new": 0}, "valence_edge": {"over_the_mean_potential_at_the_oxygen_cores_eV": 121.88, "elements'_shares": {"O": 0.95}}, "conduction_edge": {"over_the_mean_potential_at_the_oxygen_cores_eV": 124.78, "elements'_shares": {"Ti": 0.86, "O": 0.06}}}, "changes": {"from": "perovskite CaTiO₃, stress-free", "1000 over the mean static permittivity": {"r²SCAN+rVV10": 9.2, "PBEsol": 17.4, "LDA": 3.9, "methods_agree_on_the_sign": "yes", "note": "In PBEsol this change is only an estimate, since a direction in the cell that it's compared with is too flat to resolve. With a force constant of 0.02 eV/Å² there, 1000 over that cell's permittivity is 0.2, but it could be from 0 to 0.9."}, "the permittivity between fields of ±1 MV/cm along the most polarisable axis": {"r²SCAN+rVV10": -106.6, "PBEsol": -118.0, "LDA": -72.8, "methods_agree_on_the_sign": "yes"}, "the gap, in eV": {"r²SCAN+rVV10": 0.06, "PBEsol": 0.12, "LDA": 0.0, "HSE06": 0.12, "dielectric-dependent hybrid": 0.35, "methods_agree_on_the_sign": "too close to tell"}}, "r²SCAN+rVV10_structure": {"cell_A": [[7.876, -0.065, -0.003], [-0.065, 7.875, -0.001], [-0.003, -0.001, 7.859]], "fractional_positions": {"Ca": "0.0184 0.9710 0.9991; 0.9874 0.0298 0.4988; 0.0197 0.4816 0.0005; 0.4741 0.0182 0.4959", "La": "0.9770 0.5155 0.5000; 0.5243 0.9864 0.9992; 0.5099 0.4829 0.0017; 0.4826 0.5240 0.5004", "Ti": "0.2398 0.2433 0.2435; 0.2470 0.2528 0.7449; 0.2434 0.7637 0.7476; 0.7501 0.2444 0.2511", "Sc": "0.2458 0.7528 0.2489; 0.7524 0.2459 0.7508; 0.7568 0.7563 0.2514; 0.7561 0.7568 0.7483", "O": "0.2097 0.2201 0.0031; 0.0016 0.2897 0.2843; 0.2055 0.0101 0.2879; 0.2871 0.2726 0.5033; 0.0107 0.2903 0.7150; 0.2030 0.9975 0.7161; 0.2916 0.7888 0.9896; 0.0015 0.6992 0.1945; 0.2923 0.4871 0.2224; 0.2164 0.7007 0.5096; 0.0141 0.7005 0.7973; 0.2929 0.4904 0.7809; 0.7667 0.3129 0.0108; 0.4991 0.2113 0.2182; 0.7926 0.0148 0.1938; 0.7283 0.1931 0.4898; 0.4885 0.2085 0.7856; 0.7927 0.0027 0.8130; 0.6834 0.7202 0.0000; 0.5003 0.7940 0.3021; 0.7119 0.4918 0.3017; 0.8254 0.7858 0.5000; 0.4896 0.7923 0.7007; 0.7103 0.5002 0.6984"}}, "notes_on_the_results": {"doubts": ["The functionals differ more than twofold on the static permittivity along a (the most polarisable axis in PBEsol).", "In r²SCAN+rVV10 and PBEsol a field of 1 MV/cm seems to switch the cell to another polarisation or form, which may even lie slightly lower, so the permittivity between the fields includes that jump, and may not be reversible.", "In r²SCAN+rVV10, PBEsol and the LDA the cell is polar, so its permittivity may be a frozen ferroelectric's, and far from that at room temperature."]}, "run_times": ["a search with the learned potential PET-MAD, 3 runs (20 to 40 atoms): 70 to 223 s each on 16 vCPUs (AMD EPYC).", "PBEsol relaxation in VASP, 5 runs (40 atoms): 400 to 1,284 s each on 32 vCPUs (AMD EPYC, Intel Xeon).", "PBEsol forces on displaced atoms in VASP, 13 runs (40 atoms): 1,347 to 2,781 s each on 32 vCPUs (AMD EPYC, Intel Xeon).", "r²SCAN+rVV10 relaxation in VASP, 2 runs (40 atoms): 843 to 1,209 s each on 32 vCPUs (AMD EPYC).", "PBEsol permittivity and Born charges by perturbation theory in VASP, 2 runs (40 atoms): 2,173 to 2,457 s each on 32 vCPUs (AMD EPYC).", "r²SCAN+rVV10 forces on displaced atoms in VASP, 8 runs (40 atoms): 1,078 to 1,656 s each on 32 vCPUs (AMD EPYC, Intel Xeon).", "r²SCAN+rVV10 relaxation under constant forces in VASP, 5 runs (40 atoms): 905 to 2,167 s each on 32 vCPUs (AMD EPYC, Intel Xeon).", "r²SCAN+rVV10 levels on a fine mesh in VASP (40 atoms): 1,023 s on 32 vCPUs (AMD EPYC).", "PBEsol relaxation under constant forces in VASP, 2 runs (40 atoms): 543 to 896 s each on 32 vCPUs (AMD EPYC, Intel Xeon).", "PBEsol levels on a fine mesh in VASP, 2 runs (40 atoms): 624 to 1,782 s each on 32 vCPUs (AMD EPYC, Intel Xeon).", "LDA relaxation in VASP (40 atoms): 606 s on 32 vCPUs (AMD EPYC).", "LDA forces on displaced atoms in VASP, 4 runs (40 atoms): 319 to 1,878 s each on 32 vCPUs (AMD EPYC, Intel Xeon).", "LDA permittivity and Born charges by perturbation theory in VASP (40 atoms): 1,810 s on 32 vCPUs (AMD EPYC).", "LDA relaxation under constant forces in VASP, 2 runs (40 atoms): 691 to 1,019 s each on 32 vCPUs (AMD EPYC).", "LDA levels on a fine mesh in VASP (40 atoms): 705 s on 32 vCPUs (AMD EPYC).", "HSE06 single point in VASP, 3 runs (20 to 40 atoms): 379 to 1,221 s each on 32 vCPUs (AMD EPYC).", "dielectric-dependent hybrid single point in VASP (40 atoms): 1,019 s on 32 vCPUs (Intel Xeon).", "PBEsol relaxation in VASP, 4 runs (20 atoms): 103 to 726 s each on 16 vCPUs (AMD EPYC, Intel Xeon).", "PBEsol forces on displaced atoms in VASP, 4 runs (20 atoms): 582 to 1,097 s each on 16 vCPUs (AMD EPYC).", "r²SCAN+rVV10 relaxation in VASP, 2 runs (20 atoms): 630 to 643 s each on 16 vCPUs (AMD EPYC, Intel Xeon).", "PBEsol permittivity and Born charges by perturbation theory in VASP, 2 runs (20 atoms): 872 to 2,696 s each on 16 vCPUs (AMD EPYC).", "r²SCAN+rVV10 forces on displaced atoms in VASP, 5 runs (20 atoms): 498 to 1,093 s each on 16 vCPUs (AMD EPYC, Intel Xeon).", "LDA relaxation in VASP, 2 runs (20 atoms): 141 to 294 s each on 16 vCPUs (AMD EPYC).", "LDA forces on displaced atoms in VASP, 3 runs (20 atoms): 151 to 623 s each on 16 vCPUs (AMD EPYC).", "PBEsol levels on a fine mesh in VASP, 2 runs (20 atoms): 107 to 169 s each on 16 vCPUs (AMD EPYC, Intel Xeon)."]}